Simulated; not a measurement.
{"kind": "the pinning of a ferroelectric domain wall by a point defect", "material": "AlN", "phase": "wurtzite (P6₃mc), whose non-polar parent has flat hexagonal layers. That phase is assumed, and needn't be the stable one, nor switch in practice", "condition": "on its own relaxed lattice", "wall": "180° wall on (11-20), the armchair inversion boundary", "defect": "S in place of N, with a charge of +1", "site": "at (0.667, 0.333, 0) of the non-polar parent's cell", "method": "Plane-wave PAW DFT at 0 K, with no applied field and no zero-point energy, in our DFT code, whose builds are named with the runs below. The main method is r²SCAN+rVV10, on whose forces the structures were relaxed. The periodic cell has 240 sites and two walls, and is 23 Å long. Its vectors are held at the clean cell's, midway through a step. The defect repeats every 9.9 Å along the wall, one to 107 Å², and every energy is for that area. A uniform background balances its charge, with no correction. Its images make a charged sheet, whose field can attract a wall that is more polarisable than a domain. One wall was put at 6 places, 1.6 Å apart. At each, the defect began on its own site, wherever the switching had carried that, and its diffusion wasn't searched. Deep in a domain the defect lies 7.0 Å or more from either wall. Each time DFT relaxed it, the learned potential PET-MAD then relaxed 11 shaken copies, and DFT tried the lowest other forms that it found, and those from the wall's other places, if any. A wall's stated distance leaves out any slide or lean of under a fifth of a step. At its lowest place, the host's moves and any empty site count from a clean cell whose wall lies only about there, which can shift them by 0.1 Å or more. A climbing elastic band joins each place to the next. It began on the clean wall's path, and on another too where PET-MAD found a lower one from other orders of the moving rows. The wall was held flat, so that all the rows of atoms in one plane reverse together, and PET-MAD proposed the band's steps. A wall that moves row by row meets lower barriers. The values in r²SCAN, PBEsol, LDA and HSE06 are single points on the main method's structures, stretched to each one's own lattice, which tend to agree better than separate relaxations would. Our DFT code's energies are on a shifted 2×2×1 k-mesh, at a cutoff of 540 eV (510 in HSE06). Its search for lower electronic states was on for each of those points, which were closed shells, without spin.", "numerical_checks": "For 55 cases in AlN, GaN and ZnO, a cell of 1.5 or 2 times the area, with longer columns, changed 54 bindings by 0.012 eV on average (7% of their mean size, and 0.15 eV at most, though some under 0.04 eV rose by half or more), and one by 0.22 eV, or 46% (GaN's N vacancy with a charge of +3, which took another form in the wider cell). But the barrier through the defect, less the clean wall's, fell in 46 of the 47 that have one, on average by about 100% of its mean size, and in nine enough to change its sign. For three defects in PbTiO₃, at 2.25 times the area, those two changes were 27% and 87%. For six at HfO₂'s Pbca wall, at twice the area, they were 7% and 104%, and for a charged vacancy the second changed sign. At another of HfO₂'s (010) walls three bindings fell by 8 to 38%, most for a charged vacancy that had held the wall partway through a step. So barriers, and such bindings, hold only for the cell that is named. Other walls of fluorites, and the niobates, hadn't been compared so. In 16 cases VASP's bindings on the same structures differed by 4% on average. Three times as many shaken copies changed none of 15 defects in AlN, HfO₂ and PbTiO₃ by over 1 meV, but shakes can miss a lower form altogether. Only fluorites can have had such starts, and the method says if they did. ", "series": ["The 180° wall on (11-20), the armchair inversion boundary, in AlN, on its own relaxed lattice, with a defect at (0.667, 0.333, 0) of the non-polar parent's cell, in a supercell of 240 sites, changing the defect"], "lab_check": "No measured barrier or binding energy was found, nor any directly measured wall energy, so those are unchecked. The main method met five of six marks on walls' structure and gap, which were set beforehand. At GaN's (10-10) wall one domain's Ga layers lie 7.5 pm along c from the other's N layers, against a measured 8 ± 1 (7% less), and the wall expands by 4.7 pm, against 0 ± 4, which is the miss (1.7% of the planes' spacing; Labat et al., doi:10.1021/acsnano.5b03857). That plane is lower than (11-20), as is seen. The gap there is unchanged within 0.4%, where luminescence suggests a fall of 0.55% (arXiv:1607.04036). That met its mark only barely, so small changes of a gap shouldn't be trusted. In GaN with 31% Sc, the steps between facing columns are 2% larger for the metals, and 15% smaller for N, than those imaged in a film that its authors modelled at that share (arXiv:2312.08645).", "frame": "The wall lies in the xy plane, with the domain A above it and B below, and a step moves it upwards, so that B grows. From the non-polar parent, A's cations are shifted against its anions towards +x, and B's towards −x, and at a 90° wall both towards +z as well. A row is a line of atoms along x.", "meanings": "The binding energy is how far the lowest of the wall's places lies below the defect deep in the domain that it prefers. It's about zero or negative for a defect that repels the wall. The highest climb is the largest rise from any place to a later one as the wall passes, where steps beyond those calculated are taken to have the clean barrier.", "binding_energy_eV": {"r²SCAN+rVV10": 0.041, "r²SCAN": 0.041, "PBEsol": 0.036, "LDA": 0.037, "HSE06": 0.04}, "energy_deep_in_B_less_that_deep_in_A_eV": {"r²SCAN+rVV10": 0.0, "r²SCAN": 0.0, "PBEsol": 0.0, "LDA": 0.0, "HSE06": 0.0}, "clean_wall's_barrier_eV": {"r²SCAN+rVV10": 2.042, "r²SCAN": 2.048, "PBEsol": 1.873, "LDA": 1.946, "HSE06": 2.017}, "barrier_of_the_step_through_the_defect_upwards_and_downwards_eV": {"r²SCAN+rVV10": [2.015, 2.015], "r²SCAN": [2.032, 2.032], "PBEsol": [1.831, 1.83], "LDA": [1.9, 1.9], "HSE06": [2.0, 2.0]}, "highest_climb_to_pass_the_defect_upwards_and_downwards_eV": {"r²SCAN+rVV10": [2.338, 2.338], "r²SCAN": [2.35, 2.35], "PBEsol": [2.132, 2.132], "LDA": [2.209, 2.209], "HSE06": [2.313, 2.313]}, "agreement": "The methods agree on the sign of the defect's binding energy to the wall, and span 12% of the largest value. The methods agree on the sign of the barrier of the step through the defect, as the mean of its two directions, less the clean wall's, and span 65% of the largest value. The methods agree on the sign of the highest climb to pass the defect, in the harder direction, less the clean wall's barrier, and span 14% of the largest value.", "as_the_wall_passes": {"states": ["defect deep in A", "wall 3.9 Å below the defect", "top of band 1", "wall 2.3 Å below the defect", "top of band 2", "wall 0.8 Å below the defect", "top of band 3", "wall 0.8 Å above the defect", "top of band 4", "wall 2.3 Å above the defect", "top of band 5", "wall 3.9 Å above the defect", "defect deep in B"], "energies_eV": {"r²SCAN+rVV10": [0.0, -0.041, 2.023, 0.105, 2.297, 0.179, 2.194, 0.179, 2.297, 0.106, 2.024, -0.041, 0.0], "r²SCAN": [0.0, -0.041, 2.025, 0.103, 2.309, 0.189, 2.221, 0.189, 2.309, 0.103, 2.026, -0.041, 0.0], "PBEsol": [0.0, -0.036, 1.866, 0.103, 2.096, 0.148, 1.978, 0.148, 2.095, 0.103, 1.866, -0.036, 0.0], "LDA": [0.0, -0.037, 1.938, 0.106, 2.173, 0.15, 2.05, 0.15, 2.172, 0.106, 1.938, -0.036, 0.0], "HSE06": [0.0, -0.04, 1.999, 0.105, 2.274, 0.182, 2.182, 0.182, 2.274, 0.105, 1.999, -0.04, 0.0]}}, "in_r²SCAN+rVV10": {"clean_wall_energy_mJ_per_m2": 299, "single_domain": {"lattice_Å": {"a": 3.104, "c": 4.973}, "change_of_polarisation_as_the_wall_passes_by_Berry_phases_µC_per_cm2": 269.7}, "deep_in_A": {"S in place of N": {"distances_to_the_nearest_counter_ions_Å": [2.21, 2.21, 2.21, 2.26, 3.13], "Bader_charge": -1.74}, "furthest_move_of_a_host_atom": "Al, by 0.40 Å"}, "deep_in_B": {"S in place of N": {"distances_to_the_nearest_counter_ions_Å": [2.21, 2.21, 2.21, 2.25, 3.12], "Bader_charge": -1.74}, "furthest_move_of_a_host_atom": "Al, by 0.40 Å"}, "at_the_lowest_of_the_wall's_places": {"S in place of N": {"distances_to_the_nearest_counter_ions_Å": [2.21, 2.21, 2.22, 2.25, 3.12], "Bader_charge": -1.74}, "furthest_move_of_a_host_atom": "Al, by 0.40 Å"}}, "from_the_last_filled_level_to_the_first_empty_one_on_the_k-mesh_deep_in_A_deep_in_B_and_at_the_lowest_place_eV": {"about": "The charged sheet bends the bands across this cell, which can narrow these by 1 eV or more, and in a squat cell its images can widen them. So they're neither the crystal's gap nor a lone defect's level.", "r²SCAN+rVV10": [5.22, 5.22, 5.18], "HSE06": [5.97, 5.97, 5.93], "with_the_walls_and_no_defect": {"r²SCAN+rVV10": 5.43, "HSE06": 6.19}}, "structure_in_r²SCAN+rVV10": {"about": "The atoms within 3.9 Å of the defect at the lowest of the wall's places, in Å from it.", "atoms": ["S 0.000 0.000 0.000", "Al 0.736 -2.080 0.010", "Al 0.738 1.024 1.811", "Al 0.744 1.030 -1.816", "Al -2.255 -0.010 0.008", "N -2.510 0.909 -1.584", "N -2.507 0.904 1.597", "N -2.508 -1.845 0.007", "Al 3.121 -0.011 0.009", "N 0.046 -0.016 -3.139", "N 0.039 2.717 -1.584", "N 2.579 0.901 -1.575", "N 0.043 2.721 1.598", "N 0.036 -2.747 -1.564", "N 2.583 0.899 1.589", "N 0.042 -2.744 1.584", "N 2.583 -1.835 0.008", "N 0.041 -0.003 3.173", "Al 0.611 -1.789 -3.087", "Al -1.880 -0.022 -3.094", "Al -1.864 2.681 -1.566", "Al 0.632 3.571 0.008", "Al -1.867 2.683 1.576", "Al -1.865 -2.711 -1.552", "Al -1.867 -2.708 1.565", "Al -1.867 -0.004 3.132", "Al 0.629 -1.806 3.132"]}, "run_times": ["r²SCAN+rVV10 relaxation of the unit cell in our DFT code, with starts or steps proposed by the learned potential PET-MAD, and its Berry phases (4 atoms): 26 s on 8 vCPUs (AMD EPYC).", "r²SCAN+rVV10 relaxations and elastic bands of a clean wall in our DFT code, with starts or steps proposed by the learned potential PET-MAD (60 atoms): 322 s on 8 vCPUs (AMD EPYC).", "r²SCAN+rVV10 single points in our DFT code, with a search for lower electronic states (60 atoms): 61 s on 8 vCPUs (AMD EPYC).", "r²SCAN+rVV10 relaxations and elastic bands of the clean wall in the defect's cell, in our DFT code, with starts or steps proposed by the learned potential PET-MAD (240 atoms): 3,493 s on 16 vCPUs (AMD EPYC).", "r²SCAN+rVV10 relaxations of the defect with the wall at one place, in our DFT code, with starts or steps proposed by the learned potential PET-MAD, 8 runs (240 atoms): 148 to 306 s each on 16 vCPUs (AMD EPYC, Intel Xeon).", "r²SCAN+rVV10 relaxations in our DFT code, where the defect's forms at the wall's places differed, from each other's: 5 s on 16 vCPUs (AMD EPYC).", "r²SCAN+rVV10 elastic bands of one step of the wall, in our DFT code, with starts or steps proposed by the learned potential PET-MAD, 5 runs (240 atoms): 1,358 to 3,119 s each on 16 vCPUs (AMD EPYC, Intel Xeon).", "r²SCAN+rVV10 single points in our DFT code, with a search for lower electronic states, 2 runs (240 atoms): 378 to 561 s each on 16 vCPUs (AMD EPYC).", "r²SCAN relaxation of the unit cell in our DFT code, with starts or steps proposed by the learned potential PET-MAD, and its Berry phases (4 atoms): 22 s on 8 vCPUs (AMD EPYC).", "r²SCAN single points in our DFT code, with a search for lower electronic states, 2 runs (240 atoms): 613 to 807 s each on 16 vCPUs (Intel Xeon).", "PBEsol relaxation of the unit cell in our DFT code, with starts or steps proposed by the learned potential PET-MAD, and its Berry phases (4 atoms): 20 s on 8 vCPUs (AMD EPYC).", "PBEsol single points in our DFT code, with a search for lower electronic states, 2 runs (240 atoms): 165 to 425 s each on 16 vCPUs (AMD EPYC, Intel Xeon).", "LDA relaxation of the unit cell in our DFT code, with starts or steps proposed by the learned potential PET-MAD, and its Berry phases (4 atoms): 17 s on 8 vCPUs (AMD EPYC).", "LDA single points in our DFT code, with a search for lower electronic states, 2 runs (240 atoms): 189 to 819 s each on 16 vCPUs (AMD EPYC, Intel Xeon).", "HSE06 relaxation of the unit cell in our DFT code, with starts or steps proposed by the learned potential PET-MAD (4 atoms): 19 s on 8 vCPUs (AMD EPYC).", "HSE06 single points in our DFT code, with a search for lower electronic states (240 atoms): 85 s on one H200.", "HSE06 single points in our DFT code, with a search for lower electronic states (240 atoms): 171 s on one H100."]}